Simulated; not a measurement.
{"formula": "LaCuO3", "space_group": "Pbcm", "property": "phonon spectrum", "method": {"name": "harmonic phonons by finite displacements in r²SCAN", "program": "The DFT code for the forces and phonopy 4.13 for the interpolation, with our own scripts for the force constants and sums", "known_error": "In our tests of r²SCAN on insulators without moments, the highest optical frequency at Γ, without any longitudinal shift, was typically 1.3% from the measured one (91 crystals) and the entropy at 298 K 1.2% (62), with nine in ten within about 6 and 4%, but one soft polar mode was 30% too low."}, "notes": ["The force constants are from frozen waves at 8 distinct wavevectors, on a superlattice that is at least 8 Å across.", "The LO–TO splitting is from Born charges and ε∞ found by perturbation theory with r²SCAN.", "The optical frequencies at Γ are without the shift of the longitudinal modes.", "On a superlattice under 10 Å across the displacements may be off by 5% or more, since it has few of the long waves on which they rest.", "The sums over the modes are given whether or not the crystal survives to each temperature, and leave out anharmonicity and thermal expansion.", "An instability between the calculated wavevectors could be missed, as could a weak one to a uniform strain.", "The Debye temperature is that of a Debye spectrum with the same mean frequency, and can lie far from the usual one, which rests on the sound waves.", "The dispersion's lines are in the reciprocal axes of the conventional cell, and run from Γ up to the wave that doubles the primitive cell. A point with * is interpolated, which is least sure for the lowest branches, and can make a real mode imaginary. At ζ = 0 the longitudinal modes have their shift for that direction. On a superlattice under 10 Å across, a low mode with * can be off by half or more, as one was in our test of HfVGe.", "Wavevectors q are in the reciprocal axes of the conventional cell.", "The remaining notes are on the crystal's structure and ground state.", "In our tests on oxides and fluorides of Cu or Ag that is beyond divalent, the gap in r²SCAN was typically 45 to 65% narrower than HSE06's, which may itself be too wide."], "values": {"has_imaginary_modes": false, "highest_frequency_cm-1": 680, "optical_frequencies_at_gamma_cm-1": [68, 69, 87, 92, 107, 124, 128, 133, 136, 146, 155, 175, 175, 177, 188, 193, 198, 198, 201, 219, 225, 231, 243, 244, 252, 285, 298, 300, 305, 318, 331, 336, 355, 397, 400, 413, 422, 432, 439, 444, 469, 471, 473, 507, 510, 512, 513, 577, 578, 596, 597, 607, 610, 636, 664, 664, 675], "highest_longitudinal_frequency_at_gamma_cm-1": 680, "frequencies_at_zone_boundary_cm-1": {"q = (0, 1/2, 0)": [38, 38, 40, 40, 74, 74, 102, 102, 116, 116, 136, 136, 152, 152, 181, 181, 185, 185, 197, 197, 203, 203, 237, 237, 239, 239, 240, 240, 299, 299, 302, 302, 326, 326, 344, 344, 399, 399, 432, 432, 436, 436, 461, 461, 471, 471, 511, 511, 514, 514, 578, 578, 596, 596, 611, 611, 664, 664, 674, 674], "q = (1/2, 0, 0)": [64, 85, 99, 106, 115, 117, 125, 126, 128, 136, 142, 146, 148, 156, 170, 181, 181, 183, 197, 201, 209, 214, 218, 218, 223, 223, 226, 263, 279, 283, 307, 325, 335, 337, 374, 398, 399, 406, 411, 424, 432, 437, 446, 461, 480, 495, 496, 506, 511, 516, 577, 579, 597, 599, 600, 603, 619, 650, 653, 674], "q = (0, 0, 1/2)": [80, 80, 83, 83, 95, 95, 101, 101, 145, 145, 145, 145, 154, 154, 164, 164, 199, 199, 203, 203, 216, 216, 235, 235, 255, 255, 260, 260, 293, 293, 312, 312, 328, 328, 329, 329, 411, 411, 420, 420, 433, 433, 434, 434, 459, 459, 463, 463, 560, 560, 569, 569, 602, 602, 616, 616, 650, 650, 654, 654], "q = (0, 1/2, 1/2)": [81, 81, 81, 81, 100, 100, 100, 100, 143, 143, 143, 143, 160, 160, 160, 160, 201, 201, 201, 201, 226, 226, 226, 226, 258, 258, 258, 258, 302, 302, 302, 302, 329, 329, 329, 329, 416, 416, 416, 416, 434, 434, 434, 434, 461, 461, 461, 461, 563, 563, 563, 563, 610, 610, 610, 610, 652, 652, 652, 652], "q = (1/2, 1/2, 0)": [88, 88, 99, 99, 103, 103, 125, 125, 136, 136, 148, 148, 152, 152, 168, 168, 196, 196, 198, 198, 207, 207, 217, 217, 220, 220, 244, 244, 281, 281, 321, 321, 332, 332, 384, 384, 402, 402, 428, 428, 434, 434, 442, 442, 494, 494, 500, 500, 514, 514, 578, 578, 598, 598, 601, 601, 630, 630, 668, 668], "q = (1/2, 0, 1/2)": [89, 89, 93, 93, 100, 100, 126, 126, 149, 149, 156, 156, 161, 161, 164, 164, 174, 174, 185, 185, 211, 211, 221, 221, 259, 259, 276, 276, 309, 309, 311, 311, 342, 342, 344, 344, 412, 412, 424, 424, 448, 448, 450, 450, 471, 471, 482, 482, 557, 557, 559, 559, 594, 594, 617, 617, 620, 620, 635, 635], "q = (1/2, 1/2, 1/2)": [95, 95, 95, 95, 109, 109, 109, 109, 152, 152, 152, 152, 164, 164, 164, 164, 179, 179, 179, 179, 217, 217, 217, 217, 266, 266, 266, 266, 312, 312, 312, 312, 342, 342, 342, 342, 418, 418, 418, 418, 449, 449, 449, 449, 476, 476, 476, 476, 558, 558, 558, 558, 603, 603, 603, 603, 631, 631, 631, 631]}, "dispersion_cm-1": {"(ζ, 0, 0)": {"ζ = 0": [0, 0, 0, 68, 69, 87, 92, 107, 124, 128, 133, 136, 155, 175, 175, 177, 179, 188, 193, 198, 198, 201, 219, 225, 231, 243, 244, 252, 285, 298, 300, 318, 331, 336, 355, 389, 397, 400, 413, 422, 432, 439, 444, 471, 473, 484, 509, 510, 512, 513, 577, 578, 595, 597, 607, 610, 636, 664, 675, 680], "ζ = 1/4*": [57, 58, 74, 91, 97, 101, 102, 121, 128, 138, 138, 144, 162, 165, 170, 172, 175, 183, 192, 196, 205, 206, 213, 220, 230, 231, 235, 257, 289, 290, 298, 333, 335, 346, 352, 395, 397, 404, 413, 423, 434, 436, 444, 471, 475, 491, 498, 510, 514, 514, 577, 579, 596, 597, 603, 606, 627, 655, 663, 676], "ζ = 1/2": [64, 85, 99, 106, 115, 117, 125, 126, 128, 136, 142, 146, 148, 156, 170, 181, 181, 183, 197, 201, 209, 214, 218, 218, 223, 223, 226, 263, 279, 283, 307, 325, 335, 337, 374, 398, 399, 406, 411, 424, 432, 437, 446, 461, 480, 495, 496, 506, 511, 516, 577, 579, 597, 599, 600, 603, 619, 650, 653, 674]}, "(0, ζ, 0)": {"ζ = 0": [0, 0, 0, 68, 69, 87, 92, 107, 124, 128, 133, 136, 146, 155, 175, 177, 179, 188, 198, 198, 201, 219, 225, 230, 231, 243, 244, 252, 298, 300, 301, 305, 318, 331, 336, 355, 397, 400, 422, 432, 439, 444, 447, 469, 471, 473, 507, 510, 512, 519, 577, 578, 595, 597, 610, 612, 664, 664, 674, 675], "ζ = 1/4*": [19, 20, 37, 57, 58, 95, 102, 103, 108, 128, 130, 141, 147, 154, 178, 180, 180, 188, 197, 198, 199, 212, 229, 233, 235, 241, 243, 248, 298, 300, 301, 304, 321, 330, 338, 351, 398, 400, 426, 433, 437, 440, 453, 467, 471, 471, 509, 510, 512, 517, 577, 578, 596, 597, 610, 612, 664, 664, 674, 675], "ζ = 1/2": [38, 38, 40, 40, 74, 74, 102, 102, 116, 116, 136, 136, 152, 152, 181, 181, 185, 185, 197, 197, 203, 203, 237, 237, 239, 239, 240, 240, 299, 299, 302, 302, 326, 326, 344, 344, 399, 399, 432, 432, 436, 436, 461, 461, 471, 471, 511, 511, 514, 514, 578, 578, 596, 596, 611, 611, 664, 664, 674, 674]}, "(0, 0, ζ)": {"ζ = 0": [0, 0, 0, 68, 69, 87, 92, 107, 124, 128, 133, 136, 146, 155, 175, 175, 188, 193, 196, 198, 198, 201, 219, 225, 240, 243, 244, 264, 285, 298, 300, 305, 318, 331, 336, 355, 397, 400, 413, 427, 432, 439, 444, 469, 471, 473, 507, 510, 512, 513, 578, 595, 597, 607, 610, 636, 658, 664, 664, 675], "ζ = 1/4*": [42, 47, 77, 88, 89, 95, 101, 104, 115, 139, 140, 145, 149, 161, 169, 170, 181, 185, 193, 204, 208, 213, 224, 229, 248, 253, 259, 271, 277, 281, 314, 315, 322, 331, 332, 341, 405, 410, 415, 427, 429, 435, 439, 454, 457, 465, 476, 494, 529, 535, 582, 587, 604, 606, 617, 642, 645, 646, 660, 664], "ζ = 1/2": [80, 80, 83, 83, 95, 95, 101, 101, 145, 145, 145, 145, 154, 154, 164, 164, 199, 199, 203, 203, 216, 216, 235, 235, 255, 255, 260, 260, 293, 293, 312, 312, 328, 328, 329, 329, 411, 411, 420, 420, 433, 433, 434, 434, 459, 459, 463, 463, 560, 560, 569, 569, 602, 602, 616, 616, 650, 650, 654, 654]}}, "density_of_states": {"bin_width_cm-1": 40, "percent_of_modes": [0, 3, 9, 10, 11, 8, 5, 6, 6, 1, 10, 7, 4, 2, 6, 7, 4]}, "mean_frequency_cm-1": 329, "mean_frequency_by_element_cm-1": {"La": 137, "Cu": 276, "O": 411}, "debye_temperature_of_the_mean_frequency_K": 632, "widest_gap_cm-1": 0, "zero_point_energy_meV_per_atom": 61.2, "vibrational_free_energy_meV_per_atom": {"50 K": 61, "100 K": 59, "200 K": 49, "298 K": 32, "600 K": -60, "1000 K": -237}, "vibrational_entropy_J_per_K_mol_atoms": {"50 K": 1.3, "100 K": 5.3, "200 K": 13.7, "298 K": 20.9, "600 K": 36.2, "1000 K": 48.4}, "isochoric_heat_capacity_J_per_K_mol_atoms": {"50 K": 3.2, "100 K": 8.6, "200 K": 16.0, "298 K": 19.7, "600 K": 23.4, "1000 K": 24.4}, "isochoric_specific_heat_at_298_K_J_per_g_K": 0.394, "mean_on_site_force_constant_N_per_m": {"La": 179, "Cu": 392, "O": 182}, "rms_displacement_along_one_axis_at_298_K_Å": {"La": 0.068, "Cu": 0.068, "O": 0.084}, "rms_displacement_along_one_axis_at_0_K_Å": {"La": 0.032, "Cu": 0.037, "O": 0.057}, "rms_displacement_by_axis_at_298_K_Å": {"La": {"a": 0.068, "b": 0.07, "c": 0.065}, "Cu": {"a": 0.078, "b": 0.065, "c": 0.059}, "O": {"a": 0.093, "b": 0.085, "c": 0.074}}}, "structure": {"cell": {"a": 4.028, "b": 12.725, "c": 5.422}, "sites": [["La", "4d", 0.2406, 0.0858, 0.25], ["Cu", "4d", 0.4008, 0.826, 0.25], ["O", "4c", 0.3856, 0.25, 0], ["O", "8e", 0.2464, 0.5848, 0.5175]], "relaxed_in": "r²SCAN", "starting_structure": "a calculated one from the Alexandria database"}, "ground_state": {"method": "r²SCAN", "program": "dft", "energy_above_hull_meV_per_atom": 23, "magnetic_order": "none"}, "notes_on_the_results": {"notes": ["The zone's boundary is listed only where a wave doubles the cell. The softest mode there has 60% of its kinetic energy on La, 22% on Cu and 18% on O, and moves the atoms mostly along a.", "The spectrum has no gap wider than 6 cm⁻¹.", "The remaining notes are on the crystal's structure and ground state.", "The crystal lies 23 meV per atom above another structure of this formula, a measured one (COD 1551940) in space group R-3c."]}, "run_times": {"this_property": ["r²SCAN single point (20 atoms, 96 k-points): 33 s on 4 vCPUs (AMD EPYC).", "r²SCAN single point, 77 runs: from 12 s (20 atoms, 96 k-points) to 59 s (40 atoms, 48 k-points) on 16 vCPUs, summing to 38 min.", "r²SCAN DFPT permittivity and Born charges with their ground state (20 atoms, 80 k-points, further k-points of its own for the field's response): 37 s on 16 vCPUs (AMD EPYC).", "phonopy, phonon spectrum and thermal properties from given force constants (20 atoms): 3 s on 4 vCPUs (AMD EPYC).", "phonopy, phonon density of states from given force constants (20 atoms): 2 s on 4 vCPUs (AMD EPYC).", "phonopy, phonon dispersion from given force constants (20 atoms): 2 s on 4 vCPUs (AMD EPYC).", "Together these used 10 vCPU-hours."]}}